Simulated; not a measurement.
{"formula": "K2YbMgP2", "space_group": "P-4m2", "property": "band gap", "method": {"name": "HSE06, without phonons or spin–orbit coupling, but for the values that name the coupling", "program": "dft", "known_error": "In our tests on two compounds of divalent ytterbium, HSE06's gap without spin–orbit coupling was 0.3 and 0.85 eV narrower than the measured one."}, "notes": ["The change that spin–orbit coupling makes to the gap is from HSE06 made self-consistent with it.", "HSE06 puts ytterbium's filled 4f levels too high, so a gap that starts from them is too narrow, and far too narrow with the coupling.", "The remaining notes are on the crystal's structure and ground state.", "r²SCAN binds trivalent Yb too weakly, by about 0.6 eV for each Yb atom beyond its usual error, and divalent YbCl₂ by 0.4, in our tests against measurement.", "r²SCAN puts ytterbium's filled 4f states too high, so the real gap may be much wider than r²SCAN's.", "The ground state's two gaps alone don't show whether spin–orbit coupling has inverted the bands."], "structure": {"cell": {"a": 4.645, "c": 7.548}, "sites": [["K", "2g", 0, 0.5, 0.3693], ["Yb", "1a", 0, 0, 0], ["Mg", "1b", 0.5, 0.5, 0], ["P", "2g", 0, 0.5, 0.8103]], "relaxed_in": "r²SCAN+rVV10", "starting_structure": "a calculated one from the Open Quantum Materials Database"}, "values": {"band_gap_eV": 1.52, "gap_type": "indirect", "valence_top_at": "M", "conduction_bottom_at": "Γ", "least_direct_gap_eV": 1.57, "least_direct_gap_at": "Γ", "band_gap_with_spin_orbit_eV": 1.0, "least_direct_gap_with_spin_orbit_eV": 1.07}, "ground_state": {"method": "r²SCAN+rVV10", "program": "dft", "energy_above_hull_meV_per_atom": 26, "band_gap_eV": 0.4, "band_gap_with_spin_orbit_eV": 0.16, "magnetic_order": "none"}, "run_times": {"this_property": ["HSE06 single point with band energies (6 atoms, 108 k-points, bands at 5 k-points): 43 s on 16 vCPUs (Intel Xeon).", "HSE06+SOC single point with band energies (6 atoms, 108 k-points, bands at 1 k-point): 3.6 min on 16 vCPUs (Intel Xeon).", "Together these used 69 vCPU-minutes."]}}